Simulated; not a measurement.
{"formula": "Rb3InBr4", "space_group": "I4/mmm", "property": "relaxed structure and formation energy", "method": {"name": "r²SCAN+rVV10", "program": "dft"}, "notes": ["A learned potential took the relaxation's first steps, and DFT finished it. No distortion of lower symmetry was looked for, except any that an order of spins or orbitals brings, so the crystal may be unstable against one.", "The hull is built from a list of measured and predicted phases of these elements, in the same method. Most of those were relaxed by a learned potential and then loosely by DFT, which in a few left the potential's cell as it was.", "A label such as Rb1 counts that element's sites, in the structure's order.", "The formation energy is relative to bcc Rb, fcc In and solid Br₂.", "Our list of phases has no other structure of this formula, so none was compared.", "The gap of a halide in r²SCAN+rVV10 is typically 25 to 35% too narrow, by our tests."], "structure": {"cell": {"a": 6.769, "c": 13.536}, "sites": [["Rb", "2a", 0, 0, 0], ["Rb", "4d", 0, 0.5, 0.25], ["In", "2b", 0, 0, 0.5], ["Br", "4c", 0, 0.5, 0], ["Br", "4e", 0, 0, 0.2555]], "relaxed_in": "r²SCAN+rVV10", "before_relaxation": {"source": "a calculated one from the Alexandria database", "space_group": "I4/mmm", "cell": {"a": 6.923, "c": 13.855}, "sites": [["Rb", "2a", 0, 0, 0], ["Rb", "4d", 0, 0.5, 0.25], ["In", "2b", 0, 0, 0.5], ["Br", "4c", 0, 0.5, 0], ["Br", "4e", 0, 0, 0.2569]]}}, "values": {"formation_energy_eV_per_atom": -1.651, "energy_above_hull_meV_per_atom": 28, "cohesive_energy_eV_per_atom": 3.03, "band_gap_eV": 2.84, "gap_is_direct": false, "least_direct_gap_eV": 2.87, "density_g_per_cm3": 3.7, "volume_Å3_per_atom": 38.76, "magnetic_order": "none", "dimensions_of_bonding": 3, "is_polar": false, "nearest_neighbours_Å": {"In–Br": 3.31, "Rb–Br": 3.38}, "neighbours": {"Rb1": "6 Br (4 at 3.38 and 2 at 3.46 Å) [RbBr₆ octahedron]", "Rb2": "6 Br (2 at 3.38 and 4 at 3.39 Å) [RbBr₆ octahedron]", "In": "6 Br (2 at 3.31 and 4 at 3.38 Å) [InBr₆ octahedron]", "Br1": "4 Rb at 3.38 Å and 2 In at 3.38 Å", "Br2": "1 In at 3.31 Å and 5 Rb (4 at 3.39 and 1 at 3.46 Å)"}, "lowest_mixture_of_other_formulas": [{"formula": "RbBr", "space_group": "Pm-3m", "share_of_atoms": 0.5, "formation_energy_eV_per_atom": -1.985, "structure_is_from": "the Materials Project"}, {"formula": "Rb3InBr6", "space_group": "Pnma", "share_of_atoms": 0.417, "formation_energy_eV_per_atom": -1.648, "structure_is_by_analogy": true}, {"formula": "In", "share_of_atoms": 0.083}], "energy_above_that_mixture_meV_per_atom": 28}, "notes_on_the_results": {"notes": ["Through its 6 Br, In shares corners with 4 In (In–Br–In 180°). That count leaves out Rb.", "The RbBr in the mixture lies 3 meV per atom below its usual form, which is in space group Fm-3m (COD 9009737).", "The relaxed crystal is itself among the listed phases, one from Alexandria.", "No moments survive from a start with parallel spins.", "The band gap is indirect, from the zone-boundary point k = (0.5, 0.5, 0.5) to the zone-boundary point k = (0.5, 0.5, 0). At their nearest, the two edges' k-points lie 0.23 Å⁻¹ apart. The least direct gap lies at the zone-boundary point k = (0.5, 0.5, 0). Here k is in the reciprocal axes of the conventional cell."], "on_the_method": {"known_error": "On compounds with a large volume per atom in our tests, it missed measured formation enthalpies by 0.06 eV per atom and volumes by 1.7% on average. Its competing phases and elements may have used any of our builds. Put on one zero, their energies agreed within 0.13 meV per atom in nine of ten, but about one magnetic run in fifty ended in another state."}}, "run_times": {"relaxation_and_ground_state": ["The learned potential PET-MAD, first guess at the structure, which DFT may not use (8 atoms): 9 s on 4 vCPUs (AMD EPYC).", "r²SCAN+rVV10 single point (8 atoms, 32 k-points, spin-polarised): 14 s on 4 vCPUs (Intel Xeon).", "r²SCAN+rVV10 relaxation (8 atoms, 32 k-points, 4 steps): 11 s on 4 vCPUs (Intel Xeon).", "r²SCAN+rVV10 relaxation (8 atoms, 147 k-points, 4 steps): 17 s on 16 vCPUs (Intel Xeon).", "r²SCAN+rVV10 single point with band energies, 2 runs (8 atoms, 32 k-points): 6 s (bands at 18 k-points) and 10 s (bands at 41 k-points) on 4 vCPUs (AMD EPYC).", "Together these used 7.9 vCPU-minutes."]}}